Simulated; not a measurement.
{"formula": "Dy2O3", "space_group": "Ia-3", "property": "point defect", "of": {"defect": "P on Dy's site", "site": ["Dy", "24d", 0.2825, 0, 0.25]}, "method": {"name": "DD-RSH-CAM supercell at one k-point, with the atoms relaxed from where r²SCAN left them after a search in PBEsol, and corrected for its size, with r²SCAN's changes of energy in a larger supercell of 160 atoms", "program": "VASP 6.6.1, with our DFT code for the band gap and the permittivities, and pydefect 0.10.1 for the correction", "known_error": "This sort of defect wasn't checked systematically, but donors' levels deeper than 0.1 eV were 0.4 eV from measured ones on average, and anion vacancies' 0.2 eV; those tests had no larger supercell and no relaxation in the hybrid. This method failed a later check on impurities of many sorts, though it would have passed without the cases in Ge. It missed 6 of 24 measured levels, and we allowed at most a fifth. With each missed one put at a band edge, it was off by 19% of the gap on average, and a guess of mid-gap by 28%. That leaves out 82 more, which it hadn't settled or hadn't been run for. Of the 17 in hosts other than Ge it missed 3, and was off by 14%, against that guess's 25%."}, "notes": ["Only the nearest neighbours are listed, so longer bonds may be left out. An element's sites are numbered in the order in which the structure lists them.", "In our tests on nine oxides of Zn, Cd or main-group metals, DD-RSH-CAM's gap was always wider than the measured one, by 0.7 eV on average. So this gap may be too wide, and levels may lie nearer one edge or both than is given.", "The remaining notes are on the crystal's structure and ground state.", "Dy is calculated as trivalent, with its 4f electrons held in the core, so their moment and levels are left out. Its PAW file is pslibrary's, regenerated with an added f projector that was set by agreement with VASP.", "The gap in r²SCAN is usually too narrow, but the 4f levels that are left out, above all Pr's and Tb's, can really lie inside a wide gap, and make the real one narrower still."], "caution": "Some of these results are doubtful; see the notes after them.", "values": {"host_band_gap_eV": 6.91, "stable_charges": [2, 0], "further_charges_may_be_stable": true, "transition_levels": [{"charges": "+2/0", "above_valence_band_eV": 4.94, "below_conduction_band_eV": 1.97}]}, "structure": {"cell": {"a": 10.598}, "sites": [["Dy", "8a", 0, 0, 0], ["Dy", "24d", 0.2825, 0, 0.25], ["O", "48e", 0.0986, 0.141, 0.6295]], "relaxed_in": "r²SCAN", "starting_structure": "a calculated one from the Materials Project"}, "ground_state": {"method": "r²SCAN", "program": "our DFT code", "energy_above_hull_meV_per_atom": 0, "magnetic_order_without_4f_moments": "none"}, "notes_on_the_results": {"notes": ["Charges from +2 to 0 were calculated, in a supercell of 80 atoms whose images lie 10.6 Å apart. There, at one mean-value k-point, away from Γ, VASP relaxed 24 defect structures with PBEsol, and then, with r²SCAN, the best at each charge that the defect held. A relaxation stops, often at its first step in the second functional, once it is predicted to gain under 4 meV more in the first or 8 meV in the second, and that gain is counted. One that runs out of steps may have up to 50 meV left. The size correction (after Kumagai and Oba) uses a static permittivity of 12.8. Each of two sites of Dy had its own search through the charges. The numbers here are for the site Dy2, on which the defect costs least in r²SCAN, to within 0.05 eV, at a charge of 0.", "VASP then relaxed the perfect cell and three of the defect's structures in DD-RSH-CAM, on the same lattice. The perfect cell's atoms moved by up to 0.02 Å, which gained 0.08 eV, and the defect's structures were given the same moves beforehand. The valence-band top is the perfect cell's highest level, moved by r²SCAN's step from its k-point to the true top. The gap of 6.91 eV is DD-RSH-CAM's by our DFT code on r²SCAN's structure, plus the 0.02 eV by which relaxing widened it at the cell's k-point. The 4f electrons of Dy are held in the core, so any band edge, level or trapping that they would bring is left out. DD-RSH-CAM's share of exact exchange falls from 100% at short range to 26% at long range, which is the inverse of the crystal's electronic permittivity, and is half way between at 0.4 Å.", "With r²SCAN, VASP also relaxed the states that are stable or nearly so in a larger supercell, of 160 atoms whose images lie 15.0 Å apart, and corrected them likewise. That changed their energies by +0.01 eV at +2, +0.05 eV at +1 and +0.04 eV at 0. DD-RSH-CAM wasn't run in that cell, and its energies at those charges are given the same changes.", "As the Fermi level rises through the gap, the defect's charge goes from +2 to 0. (+2/0) lies 4.94 eV above the valence-band top and 1.97 eV below the conduction-band bottom. It takes more than one electron at once (negative U), and there the charge +1 lies 0.93 eV higher. No negative state was found to be stable in the gap.", "Counting from the valence-band top, the study from r²SCAN's energies, in HSE06's gap of 5.5 eV, has (+2/0) at 3.68 eV. That puts (+2/0) 1.80 eV below HSE06's conduction-band bottom.", "At a charge of +2, it has 4 O at 1.53 to 1.56 Å, where Dy had 6 O at 2.26 to 2.31 Å (of which 2 O are now 3.06 Å away), and lies 0.5 Å off the site, and 2 O atoms have moved 0.9 Å towards the defect's site. At a charge of 0, it has 3 O at 1.63 Å, where Dy had 6 O at 2.26 to 2.31 Å (of which 3 O are now 2.99 to 3.34 Å away), and lies 0.6 Å off the site, and 2 O atoms have moved 0.6 to 0.7 Å off their sites.", "The defect's own relaxation in DD-RSH-CAM gained 0.22 eV at +2, 0.21 eV at +1 and 0.24 eV at 0.", "No run was made at a negative charge, since the search stops where PBEsol shows no level of the defect's own for more electrons, so such a state isn't ruled out.", "The levels on the other site are only for information, and are from r²SCAN's energies in the first supercell, counted from HSE06's valence-band top. On Dy1 it costs 1.81 eV more in mid-gap, and has (+2/+1) at 2.60 eV; (+1/0) at 2.64 eV.", "The functionals r²SCAN, HSE06 and DD-RSH-CAM agree that this defect can turn positive (a donor level), and that it is stable at a charge of +2 and 0. A level counts here however deep it is, and needn't dope the crystal. Further charges may be stable in each. The one level that can be compared is (+2/0): r²SCAN, HSE06 and DD-RSH-CAM put it 67%, 69% and 71% of the way up their gaps, and differ by 4% of the gap. These results aren't independent: each hybrid starts from r²SCAN's structures and spins and tries no other charge, and r²SCAN takes HSE06's band edges.", "The remaining notes are on the crystal's structure and ground state.", "Only estimates put some other structures of this formula higher, so one may still be lower. They rest partly on a stored DFT result in VASP's r²SCAN+rVV10, shifted by a fit to the scale of our DFT code's r²SCAN, and partly on a structure that a learned potential relaxed, and DFT didn't."]}, "run_times": {"this_property": ["Our DFT code, r²SCAN DFPT permittivity and Born charges with their ground state (40 atoms, 3×3×3 k-mesh): 87 s on 16 vCPUs (AMD EPYC).", "Our DFT code, RPA@r²SCAN dielectric matrix at one q-point with its ground state (40 atoms, 1 k-point, 2,483 empty bands, 100 eV screening cutoff): 50 s on 16 vCPUs (AMD EPYC).", "Our DFT code, DD-RSH-CAM single point (40 atoms, 2×2×2 k-mesh): 90 s on 16 vCPUs (AMD EPYC).", "Our DFT code, DD-RSH-CAM's screened stand-in single point with band energies (40 atoms, 2×2×2 k-mesh, bands at 2 k-points): 3.1 min on 16 vCPUs (AMD EPYC).", "Our DFT code, r²SCAN single point (40 atoms, 3×3×3 k-mesh): 10 s on 4 vCPUs (AMD EPYC).", "Our DFT code, HSE06 single point with band energies (40 atoms, 2×2×2 k-mesh, bands at 2 k-points): 2.6 min on 16 vCPUs (AMD EPYC).", "Our DFT code, r²SCAN single point with band energies (40 atoms, 32 k-points, bands at 4 k-points): 18 s on 4 vCPUs (AMD EPYC).", "Our DFT code, r²SCAN DFPT Γ-point phonons, permittivity and Born charges with their ground state (40 atoms, 3×3×3 k-mesh): 9.3 min on 16 vCPUs (AMD EPYC).", "pydefect, finite-size charge corrections, 20 runs: 2 to 4 s each on 4 vCPUs (AMD EPYC), summing to 47 s.", "Its runs, timed or not, include those on the perfect crystal, and the semilocal search for the defect's structures."]}}